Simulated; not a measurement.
{"formula": "Sr2Rh3Ir2B4", "space_group": "Fmmm", "property": "orbital make-up of the electronic states", "method": {"name": "r²SCAN, with Löwdin's projections of the states", "program": "our DFT code", "known_error": "In our tests on 61 crystals, our DFT code and VASP agreed within 0.05 eV on a centre and 1 point on a share nine times in ten, but another choice of orbitals often changes a share by 10 to 60% of itself, and typically moves a centre by 0.1 eV, or by 0.3 for an early metal's d and 0.7 for a metal's p."}, "notes": ["Our DFT code projects the states on free atoms' orbitals, made orthogonal by Löwdin's method, and our own script averages over energy, so counts and shares are approximate.", "A shell's centre is the mean energy of the middle 80% of its filled states, over all its element's atoms, and its marks are the means around their 10% and 90% points. Its count includes its share of the bonds, so a formally empty shell has one too.", "Energies are from the Fermi level, and states are counted down to −12 eV, or −17 for B 2p. A shell may have gaps between its marks, so its centre is a mean and needn't be a level. Weight in a distant band can pull a mark far out, and the centre too.", "Densities of states are of both spins, and are converged to about 5%, except beside narrow peaks and in dips. Those at the Fermi level are averaged over about 0.1 eV, so beside a steep edge they take in its tail.", "The rest of the states lies in shells that aren't named, such as most elements' outer s, or in no orbital, as between the atoms. Most metals' empty p shells aren't projected on, so their neighbours' counts and shares take in part of that weight.", "The empty d shell of Sr is projected on for the shares, and not for the counts.", "The d shell of Sr is wide enough to take in part of the neighbours' states, so its weight at the Fermi level can be too high.", "These states are calculated without spin–orbit coupling, which would split Ir 5d."], "structure": {"cell": {"a": 5.532, "b": 10.112, "c": 11.29}, "sites": [["Sr", "8i", 0, 0, 0.3579], ["Rh", "4a", 0, 0, 0], ["Rh", "8e", 0.25, 0.25, 0], ["Ir", "8f", 0.25, 0.25, 0.25], ["B", "16m", 0, 0.1629, 0.1304]], "relaxed_in": "r²SCAN", "starting_structure": "a calculated one, made by putting other elements into a structure from the Materials Project or the Crystallography Open Database and relaxing it with the learned potential PET-OMat"}, "values": {"filled_shells": {"Rh 4d": {"electrons_per_atom": 8.3, "centre_eV": -2.65, "lower_mark_eV": -5.5, "upper_mark_eV": -1.0}, "Ir 5d": {"electrons_per_atom": 7.9, "centre_eV": -3.67, "lower_mark_eV": -6.8, "upper_mark_eV": -1.4}, "B 2p": {"electrons_per_atom": 2.5, "centre_eV": -3.83, "lower_mark_eV": -6.3, "upper_mark_eV": -0.8}}, "states_at_the_fermi_level_per_eV_per_atom": 0.34, "mean_states_per_eV_per_atom_in_ranges_from_the_fermi_level": {"−1.5 to 0 eV": 0.68, "−0.3 to 0 eV": 0.41, "0 to 0.3 eV": 0.21, "0 to 1.5 eV": 0.19}, "shares_at_the_fermi_level_percent": {"B 2p": 32, "Rh 4d": 31, "Ir 5d": 15, "Sr 4d": 9, "the rest": 13}, "states_at_the_fermi_level_per_eV_per_atom_of_its_element": {"Sr 4d": 0.17, "Rh 4d": 0.39, "Ir 5d": 0.29, "B 2p": 0.3}}, "ground_state": {"method": "r²SCAN", "program": "our DFT code", "energy_above_hull_meV_per_atom": 0, "magnetic_order": "none"}, "notes_on_the_results": {"notes": ["Within 1.5 eV of the Fermi level the density of states, per eV and atom and averaged over about 0.1 eV, is highest (1.20) at −1.25 eV. Within 1.5 eV of the Fermi level it is lowest (0.081) at +0.45 eV."]}, "run_times": {"this_property": ["Our DFT code, r²SCAN single point with density of states, 2 runs (11 atoms, 8×8×8 k-mesh, 15×15×15 k-mesh for the density of states): 34 to 38 s each on 16 vCPUs (AMD EPYC).", "Of these, the runs added for the analysis of the shells (methods run: r²SCAN) used 9.1 vCPU-minutes.", "Of these, the runs added for the analysis of the Fermi level (methods run: r²SCAN) used 10 vCPU-minutes.", "A calculation may also rest on runs that weren't added for it."]}}